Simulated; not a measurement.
{"material": "amorphous Sm₀.₉Ga₀.₁O₁.₅ on GaN", "family": "amorphous insulators on GaN and silicon carbide", "design": {"channel": "GaN", "host": "Sm", "guest": "Ga", "share": 0.1, "nitrogen": 0}, "what": "one periodic stack of amorphous Sm₀.₉Ga₀.₁O₁.₅ and GaN(0001), with two interfaces", "formula": "Ga124Sm36H18N120O69", "method": "Quenched from the melt with the learned potential PET-MAD, and partly relaxed in r²SCAN (our DFT code) with the channel's inner planes held. The barriers use this stack's line-up, HSE06 edges for the channel, and dielectric-dependent PBE0 edges for the vibrating glass. The channel is two mirrored halves, whose backs are capped with hydrogen and face each other across a gap.", "check_against_measurements": {"summary": "Barriers for holes were compared with 18 photoemission values from three groups, mostly of simple oxides on GaN. A change of insulator within one group's values was 0.63 eV off, against 1.03 eV for predicting no change, but among the metal oxides alone it was hardly better than predicting no change. Barriers for electrons failed the same check (1.6 eV off, no better than no change), and oxynitrides, the interface's own dipole and the other properties are unchecked.", "properties": {"barrier for holes": {"bar": "missed, with an error in a change of 0.63 eV, where 0.5 was allowed and predicting no change gives 1.03", "least_change_taken_as_resolved": "0.65 eV"}}, "failed": {"barrier for electrons": "an error in a change of 1.63 eV, against a bar of 0.50 and 1.60 for predicting no change"}}, "known_limit": "Against 12 measured cases on GaN and SiC, ten of this method's conduction edges were within about 0.8 eV, as often high as low. MgO's was about 3 eV too low, and that of an oxide of Al and Ti 1.5 eV too high. So a change in the barrier for electrons between insulators was no better than predicting none. Where our DFT code holds a lanthanide's 4f shell in the core, it uses pslibrary's PAW files with an added f projector. That projector was set by agreement with VASP, so a repeat in VASP isn't wholly independent.", "caveats": ["The learned potential treated Sm as Y. DFT has Sm with its 4f shell in the core, so the edges leave out any 4f levels.", "By our own rule, a cell is partly crystallised if its cations' strongest Bragg peak is over half a perfect crystal's. Glassy ones have 0.15 to 0.4 of it, and some lie between.", "The hybrid's gaps of these glasses can miss those of real films by about 2 eV either way. Silica's is 9.9 eV against a measured 8.9 (Afanas'ev and Stesmans, 2000), and MgO's barriers on GaN are 2.3 eV for holes and 0.1 for electrons, against a measured 1.2 and 2.8 (Supardan and colleagues, 2019)."], "quench_ps": 13.8, "partly_crystallised": false, "strongest_bragg_peak_of_the_cations": 0.491, "barriers_ev": {"electrons": 1.248, "holes": 0.9}, "r2scan_gap_at_one_k_point_ev": 2.414, "largest_force_left_ev_angstrom": 0.493, "structure_from_learned_potential": {"lattice_angstrom": [[9.567, 5.524, 0.0], [-9.567, 5.524, 0.0], [0.0, 0.0, 45.523]], "sites_fractional": [["Ga", 0.0007, 0.5012, 0.6177], ["Ga", 0.163, 0.8325, 0.6193], ["Ga", 0.9997, 0.9994, 0.6134], ["Ga", 0.1664, 0.3328, 0.6161], ["Ga", 0.3378, 0.6742, 0.6194], ["Ga", 0.3305, 0.1662, 0.6127], ["Ga", 0.4918, 0.4961, 0.6169], ["Ga", 0.6669, 0.8312, 0.614], ["Ga", 0.494, 0.0046, 0.6163], ["Ga", 0.663, 0.3355, 0.6154], ["Ga", 0.8316, 0.6656, 0.6168], ["Ga", 0.8287, 0.1598, 0.6156], ["N", 0.1682, 0.6687, 0.6039], ["N", 0.3258, 0.9959, 0.6016], ["N", 0.1637, 0.1683, 0.6007], ["N", 0.33, 0.5036, 0.6029], ["N", 0.5012, 0.8381, 0.6029], ["N", 0.4973, 0.3346, 0.601], ["N", 0.6626, 0.6602, 0.6025], ["N", 0.8316, 0.9974, 0.6004], ["N", 0.6643, 0.1678, 0.6023], ["N", 0.8351, 0.5021, 0.6026], ["N", 0.9977, 0.8295, 0.6023], ["N", 0.9978, 0.3318, 0.6033], ["Ga", 0.1673, 0.6673, 0.5606], ["Ga", 0.3319, 0.9983, 0.5591], ["Ga", 0.1662, 0.1674, 0.5584], ["Ga", 0.333, 0.5011, 0.5598], ["Ga", 0.4994, 0.8336, 0.5597], ["Ga", 0.5002, 0.3342, 0.5587], ["Ga", 0.6663, 0.6651, 0.5593], ["Ga", 0.8331, 1.0, 0.5583], ["Ga", 0.6662, 0.1666, 0.5594], ["Ga", 0.8343, 0.5007, 0.5596], ["Ga", 0.0003, 0.8321, 0.5594], ["Ga", 0.9999, 0.3335, 0.5599], ["N", 0.0, 0.5, 0.5452], ["N", 0.1667, 0.8333, 0.5452], ["N", 0.0, 0.0, 0.5452], ["N", 0.1667, 0.3333, 0.5452], ["N", 0.3333, 0.6667, 0.5452], ["N", 0.3333, 0.1667, 0.5452], ["N", 0.5, 0.5, 0.5452], ["N", 0.6667, 0.8333, 0.5452], ["N", 0.5, 0.0, 0.5452], ["N", 0.6667, 0.3333, 0.5452], ["N", 0.8333, 0.6667, 0.5452], ["N", 0.8333, 0.1667, 0.5452], ["Ga", 0.0, 0.5, 0.5022], ["Ga", 0.1667, 0.8333, 0.5022], ["Ga", 0.0, 0.0, 0.5022], ["Ga", 0.1667, 0.3333, 0.5022], ["Ga", 0.3333, 0.6667, 0.5022], ["Ga", 0.3333, 0.1667, 0.5022], ["Ga", 0.5, 0.5, 0.5022], ["Ga", 0.6667, 0.8333, 0.5022], ["Ga", 0.5, 0.0, 0.5022], ["Ga", 0.6667, 0.3333, 0.5022], ["Ga", 0.8333, 0.6667, 0.5022], ["Ga", 0.8333, 0.1667, 0.5022], ["N", 0.1667, 0.6667, 0.4882], ["N", 0.3333, 1.0, 0.4882], ["N", 0.1667, 0.1667, 0.4882], ["N", 0.3333, 0.5, 0.4882], ["N", 0.5, 0.8333, 0.4882], ["N", 0.5, 0.3333, 0.4882], ["N", 0.6667, 0.6667, 0.4882], ["N", 0.8333, 1.0, 0.4882], ["N", 0.6667, 0.1667, 0.4882], ["N", 0.8333, 0.5, 0.4882], ["N", 0.0, 0.8333, 0.4882], ["N", 1.0, 0.3333, 0.4882], ["Ga", 0.1667, 0.6667, 0.4452], ["Ga", 0.3333, 1.0, 0.4452], ["Ga", 0.1667, 0.1667, 0.4452], ["Ga", 0.3333, 0.5, 0.4452], ["Ga", 0.5, 0.8333, 0.4452], ["Ga", 0.5, 0.3333, 0.4452], ["Ga", 0.6667, 0.6667, 0.4452], ["Ga", 0.8333, 1.0, 0.4452], ["Ga", 0.6667, 0.1667, 0.4452], ["Ga", 0.8333, 0.5, 0.4452], ["Ga", 0.0, 0.8333, 0.4452], ["Ga", 1.0, 0.3333, 0.4452], ["N", 0.0, 0.5, 0.4311], ["N", 0.1667, 0.8333, 0.4311], ["N", 0.0, 0.0, 0.4311], ["N", 0.1667, 0.3333, 0.4311], ["N", 0.3333, 0.6667, 0.4311], ["N", 0.3333, 0.1667, 0.4311], ["N", 0.5, 0.5, 0.4311], ["N", 0.6667, 0.8333, 0.4311], ["N", 0.5, 0.0, 0.4311], ["N", 0.6667, 0.3333, 0.4311], ["N", 0.8333, 0.6667, 0.4311], ["N", 0.8333, 0.1667, 0.4311], ["Ga", 0.0, 0.5, 0.3881], ["Ga", 0.1667, 0.8333, 0.3881], ["Ga", 0.0, 0.0, 0.3881], ["Ga", 0.1667, 0.3333, 0.3881], ["Ga", 0.3333, 0.6667, 0.3881], ["Ga", 0.3333, 0.1667, 0.3881], ["Ga", 0.5, 0.5, 0.3881], ["Ga", 0.6667, 0.8333, 0.3881], ["Ga", 0.5, 0.0, 0.3881], ["Ga", 0.6667, 0.3333, 0.3881], ["Ga", 0.8333, 0.6667, 0.3881], ["Ga", 0.8333, 0.1667, 0.3881], ["N", 0.1667, 0.6667, 0.3741], ["N", 0.3333, 1.0, 0.3741], ["N", 0.1667, 0.1667, 0.3741], ["N", 0.3333, 0.5, 0.3741], ["N", 0.5, 0.8333, 0.3741], ["N", 0.5, 0.3333, 0.3741], ["N", 0.6667, 0.6667, 0.3741], ["N", 0.8333, 1.0, 0.3741], ["N", 0.6667, 0.1667, 0.3741], ["N", 0.8333, 0.5, 0.3741], ["N", 0.0, 0.8333, 0.3741], ["N", 1.0, 0.3333, 0.3741], ["H", 0.3333, 1.0, 0.3517], ["H", 0.1667, 0.1667, 0.3517], ["H", 0.3333, 0.5, 0.3517], ["H", 0.5, 0.8333, 0.3517], ["H", 0.6667, 0.6667, 0.3517], ["H", 0.6667, 0.1667, 0.3517], ["H", 0.8333, 0.5, 0.3517], ["H", 0.0, 0.8333, 0.3517], ["H", 1.0, 0.3333, 0.3517], ["Ga", 0.0069, 0.5001, 0.9968], ["Ga", 0.1648, 0.8311, 0.0006], ["Ga", 0.9991, 0.9972, 0.9983], ["Ga", 0.1716, 0.3329, 0.9975], ["Ga", 0.3318, 0.6639, 0.9994], ["Ga", 0.344, 0.1709, 0.9997], ["Ga", 0.5075, 0.5115, 0.9981], ["Ga", 0.6631, 0.8371, 0.0009], ["Ga", 0.4925, 0.9932, 0.0028], ["Ga", 0.6684, 0.3394, 0.0098], ["Ga", 0.8345, 0.6703, 0.0008], ["Ga", 0.832, 0.1681, 0.9981], ["N", 0.1662, 0.6648, 0.0141], ["N", 0.3302, 0.0006, 0.0151], ["N", 0.1709, 0.1655, 0.012], ["N", 0.3349, 0.4981, 0.0133], ["N", 0.4954, 0.8299, 0.0157], ["N", 0.502, 0.3411, 0.0152], ["N", 0.6699, 0.6731, 0.0148], ["N", 0.8342, 0.0046, 0.0135], ["N", 0.6651, 0.1678, 0.0137], ["N", 0.8401, 0.5029, 0.0138], ["N", 0.0007, 0.8354, 0.0148], ["N", 0.0017, 0.3319, 0.0123], ["Ga", 0.167, 0.6664, 0.0566], ["Ga", 0.332, 0.9999, 0.0574], ["Ga", 0.1667, 0.1665, 0.0558], ["Ga", 0.3333, 0.4996, 0.0562], ["Ga", 0.499, 0.8315, 0.0577], ["Ga", 0.4974, 0.3344, 0.0582], ["Ga", 0.6667, 0.6672, 0.057], ["Ga", 0.834, 0.0005, 0.0564], ["Ga", 0.6671, 0.1647, 0.058], ["Ga", 0.8378, 0.5035, 0.0577], ["Ga", 0.0007, 0.8346, 0.0571], ["Ga", 0.0009, 0.3335, 0.0557], ["N", 0.0, 0.5, 0.0711], ["N", 0.1667, 0.8333, 0.0711], ["N", 0.0, 0.0, 0.0711], ["N", 0.1667, 0.3333, 0.0711], ["N", 0.3333, 0.6667, 0.0711], ["N", 0.3333, 0.1667, 0.0711], ["N", 0.5, 0.5, 0.0711], ["N", 0.6667, 0.8333, 0.0711], ["N", 0.5, 0.0, 0.0711], ["N", 0.6667, 0.3333, 0.0711], ["N", 0.8333, 0.6667, 0.0711], ["N", 0.8333, 0.1667, 0.0711], ["Ga", 0.0, 0.5, 0.1141], ["Ga", 0.1667, 0.8333, 0.1141], ["Ga", 0.0, 0.0, 0.1141], ["Ga", 0.1667, 0.3333, 0.1141], ["Ga", 0.3333, 0.6667, 0.1141], ["Ga", 0.3333, 0.1667, 0.1141], ["Ga", 0.5, 0.5, 0.1141], ["Ga", 0.6667, 0.8333, 0.1141], ["Ga", 0.5, 0.0, 0.1141], ["Ga", 0.6667, 0.3333, 0.1141], ["Ga", 0.8333, 0.6667, 0.1141], ["Ga", 0.8333, 0.1667, 0.1141], ["N", 0.1667, 0.6667, 0.1282], ["N", 0.3333, 1.0, 0.1282], ["N", 0.1667, 0.1667, 0.1282], ["N", 0.3333, 0.5, 0.1282], ["N", 0.5, 0.8333, 0.1282], ["N", 0.5, 0.3333, 0.1282], ["N", 0.6667, 0.6667, 0.1282], ["N", 0.8333, 1.0, 0.1282], ["N", 0.6667, 0.1667, 0.1282], ["N", 0.8333, 0.5, 0.1282], ["N", 0.0, 0.8333, 0.1282], ["N", 1.0, 0.3333, 0.1282], ["Ga", 0.1667, 0.6667, 0.1712], ["Ga", 0.3333, 1.0, 0.1712], ["Ga", 0.1667, 0.1667, 0.1712], ["Ga", 0.3333, 0.5, 0.1712], ["Ga", 0.5, 0.8333, 0.1712], ["Ga", 0.5, 0.3333, 0.1712], ["Ga", 0.6667, 0.6667, 0.1712], ["Ga", 0.8333, 1.0, 0.1712], ["Ga", 0.6667, 0.1667, 0.1712], ["Ga", 0.8333, 0.5, 0.1712], ["Ga", 0.0, 0.8333, 0.1712], ["Ga", 1.0, 0.3333, 0.1712], ["N", 0.0, 0.5, 0.1852], ["N", 0.1667, 0.8333, 0.1852], ["N", 0.0, 0.0, 0.1852], ["N", 0.1667, 0.3333, 0.1852], ["N", 0.3333, 0.6667, 0.1852], ["N", 0.3333, 0.1667, 0.1852], ["N", 0.5, 0.5, 0.1852], ["N", 0.6667, 0.8333, 0.1852], ["N", 0.5, 0.0, 0.1852], ["N", 0.6667, 0.3333, 0.1852], ["N", 0.8333, 0.6667, 0.1852], ["N", 0.8333, 0.1667, 0.1852], ["Ga", 0.0, 0.5, 0.2282], ["Ga", 0.1667, 0.8333, 0.2282], ["Ga", 0.0, 0.0, 0.2282], ["Ga", 0.1667, 0.3333, 0.2282], ["Ga", 0.3333, 0.6667, 0.2282], ["Ga", 0.3333, 0.1667, 0.2282], ["Ga", 0.5, 0.5, 0.2282], ["Ga", 0.6667, 0.8333, 0.2282], ["Ga", 0.5, 0.0, 0.2282], ["Ga", 0.6667, 0.3333, 0.2282], ["Ga", 0.8333, 0.6667, 0.2282], ["Ga", 0.8333, 0.1667, 0.2282], ["N", 0.1667, 0.6667, 0.2423], ["N", 0.3333, 1.0, 0.2423], ["N", 0.1667, 0.1667, 0.2423], ["N", 0.3333, 0.5, 0.2423], ["N", 0.5, 0.8333, 0.2423], ["N", 0.5, 0.3333, 0.2423], ["N", 0.6667, 0.6667, 0.2423], ["N", 0.8333, 1.0, 0.2423], ["N", 0.6667, 0.1667, 0.2423], ["N", 0.8333, 0.5, 0.2423], ["N", 0.0, 0.8333, 0.2423], ["N", 1.0, 0.3333, 0.2423], ["H", 0.3333, 1.0, 0.2647], ["H", 0.1667, 0.1667, 0.2647], ["H", 0.3333, 0.5, 0.2647], ["H", 0.5, 0.8333, 0.2647], ["H", 0.6667, 0.6667, 0.2647], ["H", 0.6667, 0.1667, 0.2647], ["H", 0.8333, 0.5, 0.2647], ["H", 0.0, 0.8333, 0.2647], ["H", 1.0, 0.3333, 0.2647], ["O", 0.3596, 0.6926, 0.6598], ["Sm", 0.4671, 0.6267, 0.8716], ["O", 0.9908, 0.992, 0.6534], ["Sm", 0.3089, 0.0162, 0.6841], ["O", 0.499, 0.5865, 0.7872], ["Sm", 0.6382, 0.4977, 0.685], ["O", 0.3121, 0.1657, 0.8992], ["O", 0.8048, 0.9136, 0.8419], ["O", 0.811, 0.1783, 0.9568], ["O", 0.7974, 0.3962, 0.8365], ["O", 0.1613, 0.106, 0.7769], ["O", 0.2637, 0.4394, 0.7318], ["Sm", 0.2585, 0.0362, 0.8121], ["O", 0.964, 0.7066, 0.8481], ["O", 0.1503, 0.833, 0.6603], ["O", 0.4739, 0.0212, 0.9106], ["Sm", 0.2852, 0.5823, 0.8074], ["Sm", 0.5685, 0.9067, 0.6787], ["O", 0.7051, 0.0015, 0.7915], ["O", 0.9869, 0.3275, 0.703], ["O", 0.4819, 0.992, 0.9631], ["Sm", 0.9618, 0.0649, 0.8025], ["O", 0.6266, 0.5789, 0.8498], ["O", 0.9493, 0.7399, 0.7317], ["O", 0.4639, 0.4724, 0.6576], ["Sm", 0.1975, 0.7489, 0.8672], ["O", 0.7078, 0.1174, 0.8631], ["O", 0.3537, 0.4474, 0.9], ["Sm", 0.7735, 0.5242, 0.8733], ["O", 0.8337, 0.6992, 0.9019], ["O", 0.0684, 0.2989, 0.8939], ["O", 0.1785, 0.1481, 0.7055], ["O", 0.6675, 0.3572, 0.6549], ["Sm", 0.6354, 0.7952, 0.8092], ["Sm", 0.0161, 0.3648, 0.7494], ["Sm", 0.788, 0.2889, 0.6811], ["O", 0.4094, 0.194, 0.9603], ["O", 0.6438, 0.8477, 0.9612], ["Sm", 0.9661, 0.6047, 0.8076], ["O", 0.7885, 0.2741, 0.7658], ["Ga", 0.838, 0.8483, 0.6713], ["Sm", 0.4732, 0.8288, 0.9326], ["O", 0.3795, 0.74, 0.7711], ["O", 0.9747, 0.5235, 0.8939], ["O", 0.0188, 0.5033, 0.9565], ["O", 0.0054, 0.5017, 0.6585], ["Sm", 0.193, 0.5144, 0.6839], ["O", 0.0917, 0.547, 0.7777], ["Sm", 0.6242, 0.1855, 0.941], ["Sm", 0.7465, 0.1954, 0.8122], ["Sm", 0.2779, 0.0001, 0.9317], ["O", 0.8274, 0.8492, 0.7731], ["O", 0.8419, 0.6742, 0.9612], ["Sm", 0.7349, 0.0191, 0.7432], ["O", 0.6146, 0.8191, 0.8974], ["O", 0.8634, 0.941, 0.7068], ["O", 0.4501, 0.7402, 0.8349], ["Ga", 0.7407, 0.9738, 0.8744], ["O", 0.31, 0.6843, 0.8982], ["O", 0.4148, 0.2352, 0.8393], ["O", 0.1586, 0.8273, 0.9606], ["O", 0.829, 0.6795, 0.6605], ["Sm", 0.9726, 0.3743, 0.8617], ["O", 0.7947, 0.4587, 0.709], ["O", 0.6201, 0.333, 0.9061], ["O", 0.1288, 0.822, 0.7926], ["O", 0.6744, 0.8172, 0.6546], ["Sm", 0.4616, 0.6351, 0.7429], ["O", 0.3175, 0.1624, 0.6524], ["Sm", 0.1892, 0.4978, 0.9272], ["O", 0.634, 0.5847, 0.7303], ["O", 0.9643, 0.1438, 0.7527], ["Sm", 0.2103, 0.7638, 0.7542], ["Sm", 0.9694, 0.8795, 0.8706], ["O", 0.1773, 0.3251, 0.6583], ["Sm", 0.9912, 0.6648, 0.9322], ["O", 0.3286, 0.6533, 0.9593], ["Ga", 0.3274, 0.3004, 0.6752], ["Sm", 0.7759, 0.7997, 0.9356], ["Sm", 0.4902, 0.1365, 0.871], ["Sm", 0.9971, 0.1506, 0.6846], ["O", 0.148, 0.6308, 0.7148], ["O", 0.336, 0.9534, 0.8471], ["O", 0.1057, 0.0616, 0.8393], ["Sm", 0.9778, 0.1595, 0.9338], ["O", 0.9745, 0.9868, 0.9579], ["O", 0.1205, 0.5653, 0.838], ["O", 0.7656, 0.5427, 0.7808], ["O", 0.1701, 0.3218, 0.9565], ["Sm", 0.9965, 0.6594, 0.6904], ["Ga", 0.7888, 0.6831, 0.7543], ["Sm", 0.6678, 0.3643, 0.7492], ["O", 0.6634, 0.1085, 0.7092], ["O", 0.3262, 0.4368, 0.8353], ["Sm", 0.4478, 0.3631, 0.9284], ["O", 0.2372, 0.9495, 0.7288], ["O", 0.5676, 0.8288, 0.7211], ["Sm", 0.2391, 0.264, 0.8668], ["O", 0.8857, 0.9931, 0.9003], ["O", 0.454, 0.308, 0.7062], ["O", 0.4738, 0.283, 0.7745], ["O", 0.956, 0.2453, 0.8198], ["Sm", 0.0398, 0.9646, 0.7393], ["O", 0.4724, 0.0094, 0.6566], ["Sm", 0.3091, 0.2684, 0.7444], ["O", 0.539, 0.5269, 0.959], ["O", 0.8167, 0.1327, 0.6557], ["O", 0.1251, 0.8497, 0.9], ["Sm", 0.5168, 0.4308, 0.8139]]}, "structure_after_r2scan": {"lattice_angstrom": [[9.567, 5.524, 0.0], [-9.567, 5.524, 0.0], [0.0, 0.0, 45.523]], "sites_fractional": [["Ga", 0.0006, 0.5016, 0.6165], ["Ga", 0.1675, 0.8334, 0.6194], ["Ga", 0.0027, 0.9983, 0.6133], ["Ga", 0.1647, 0.3271, 0.6156], ["Ga", 0.3388, 0.6749, 0.6166], ["Ga", 0.3314, 0.1645, 0.613], ["Ga", 0.4886, 0.4917, 0.6173], ["Ga", 0.6677, 0.8248, 0.613], ["Ga", 0.4992, 0.0081, 0.6147], ["Ga", 0.6628, 0.3381, 0.613], ["Ga", 0.8357, 0.6643, 0.6162], ["Ga", 0.8277, 0.1534, 0.6163], ["N", 0.169, 0.6686, 0.6028], ["N", 0.3291, 0.9965, 0.6012], ["N", 0.1651, 0.1657, 0.6002], ["N", 0.3285, 0.5009, 0.6026], ["N", 0.5058, 0.8395, 0.6022], ["N", 0.4944, 0.3332, 0.6002], ["N", 0.6625, 0.654, 0.6021], ["N", 0.8323, 0.9935, 0.6004], ["N", 0.6699, 0.1712, 0.6017], ["N", 0.8368, 0.5022, 0.6013], ["N", 0.001, 0.8293, 0.6021], ["N", 0.9961, 0.328, 0.6037], ["Ga", 0.1671, 0.6677, 0.5601], ["Ga", 0.3318, 0.9985, 0.559], ["Ga", 0.1665, 0.167, 0.5582], ["Ga", 0.3328, 0.5004, 0.5596], ["Ga", 0.5003, 0.8342, 0.5592], ["Ga", 0.4992, 0.334, 0.5583], ["Ga", 0.6662, 0.6637, 0.5592], ["Ga", 0.8334, 0.9998, 0.5584], ["Ga", 0.6675, 0.1672, 0.5591], ["Ga", 0.8347, 0.5012, 0.5589], ["Ga", 0.0008, 0.8322, 0.5595], ["Ga", 0.9994, 0.3328, 0.5601], ["N", 0.0, 0.5, 0.5452], ["N", 0.1667, 0.8333, 0.5452], ["N", 0.0, 0.0, 0.5452], ["N", 0.1667, 0.3333, 0.5452], ["N", 0.3333, 0.6667, 0.5452], ["N", 0.3333, 0.1667, 0.5452], ["N", 0.5, 0.5, 0.5452], ["N", 0.6667, 0.8333, 0.5452], ["N", 0.5, 0.0, 0.5452], ["N", 0.6667, 0.3333, 0.5452], ["N", 0.8333, 0.6667, 0.5452], ["N", 0.8333, 0.1667, 0.5452], ["Ga", 0.0, 0.5, 0.5022], ["Ga", 0.1667, 0.8333, 0.5022], ["Ga", 0.0, 0.0, 0.5022], ["Ga", 0.1667, 0.3333, 0.5022], ["Ga", 0.3333, 0.6667, 0.5022], ["Ga", 0.3333, 0.1667, 0.5022], ["Ga", 0.5, 0.5, 0.5022], ["Ga", 0.6667, 0.8333, 0.5022], ["Ga", 0.5, 0.0, 0.5022], ["Ga", 0.6667, 0.3333, 0.5022], ["Ga", 0.8333, 0.6667, 0.5022], ["Ga", 0.8333, 0.1667, 0.5022], ["N", 0.1667, 0.6667, 0.4882], ["N", 0.3333, 1.0, 0.4882], ["N", 0.1667, 0.1667, 0.4882], ["N", 0.3333, 0.5, 0.4882], ["N", 0.5, 0.8333, 0.4882], ["N", 0.5, 0.3333, 0.4882], ["N", 0.6667, 0.6667, 0.4882], ["N", 0.8333, 1.0, 0.4882], ["N", 0.6667, 0.1667, 0.4882], ["N", 0.8333, 0.5, 0.4882], ["N", 0.0, 0.8333, 0.4882], ["N", 1.0, 0.3333, 0.4882], ["Ga", 0.1667, 0.6667, 0.4452], ["Ga", 0.3333, 1.0, 0.4452], ["Ga", 0.1667, 0.1667, 0.4452], ["Ga", 0.3333, 0.5, 0.4452], ["Ga", 0.5, 0.8333, 0.4452], ["Ga", 0.5, 0.3333, 0.4452], ["Ga", 0.6667, 0.6667, 0.4452], ["Ga", 0.8333, 1.0, 0.4452], ["Ga", 0.6667, 0.1667, 0.4452], ["Ga", 0.8333, 0.5, 0.4452], ["Ga", 0.0, 0.8333, 0.4452], ["Ga", 1.0, 0.3333, 0.4452], ["N", 0.0, 0.5, 0.4311], ["N", 0.1667, 0.8333, 0.4311], ["N", 0.0, 0.0, 0.4311], ["N", 0.1667, 0.3333, 0.4311], ["N", 0.3333, 0.6667, 0.4311], ["N", 0.3333, 0.1667, 0.4311], ["N", 0.5, 0.5, 0.4311], ["N", 0.6667, 0.8333, 0.4311], ["N", 0.5, 0.0, 0.4311], ["N", 0.6667, 0.3333, 0.4311], ["N", 0.8333, 0.6667, 0.4311], ["N", 0.8333, 0.1667, 0.4311], ["Ga", 0.0, 0.5, 0.3881], ["Ga", 0.1667, 0.8333, 0.3881], ["Ga", 0.0, 0.0, 0.3881], ["Ga", 0.1667, 0.3333, 0.3881], ["Ga", 0.3333, 0.6667, 0.3881], ["Ga", 0.3333, 0.1667, 0.3881], ["Ga", 0.5, 0.5, 0.3881], ["Ga", 0.6667, 0.8333, 0.3881], ["Ga", 0.5, 0.0, 0.3881], ["Ga", 0.6667, 0.3333, 0.3881], ["Ga", 0.8333, 0.6667, 0.3881], ["Ga", 0.8333, 0.1667, 0.3881], ["N", 0.1667, 0.6667, 0.3741], ["N", 0.3333, 1.0, 0.3741], ["N", 0.1667, 0.1667, 0.3741], ["N", 0.3333, 0.5, 0.3741], ["N", 0.5, 0.8333, 0.3741], ["N", 0.5, 0.3333, 0.3741], ["N", 0.6667, 0.6667, 0.3741], ["N", 0.8333, 1.0, 0.3741], ["N", 0.6667, 0.1667, 0.3741], ["N", 0.8333, 0.5, 0.3741], ["N", 0.0, 0.8333, 0.3741], ["N", 1.0, 0.3333, 0.3741], ["H", 0.3333, 1.0, 0.3517], ["H", 0.1667, 0.1667, 0.3517], ["H", 0.3333, 0.5, 0.3517], ["H", 0.5, 0.8333, 0.3517], ["H", 0.6667, 0.6667, 0.3517], ["H", 0.6667, 0.1667, 0.3517], ["H", 0.8333, 0.5, 0.3517], ["H", 0.0, 0.8333, 0.3517], ["H", 1.0, 0.3333, 0.3517], ["Ga", 0.0079, 0.5005, 0.9978], ["Ga", 0.1677, 0.8324, 0.0009], ["Ga", 0.0, 0.9953, 0.9998], ["Ga", 0.1769, 0.3361, 0.9986], ["Ga", 0.3335, 0.6664, 0.9999], ["Ga", 0.346, 0.1723, 0.0009], ["Ga", 0.5124, 0.519, 0.9987], ["Ga", 0.6663, 0.8425, 0.0019], ["Ga", 0.4951, 0.9962, 0.0026], ["Ga", 0.6689, 0.3401, 0.0104], ["Ga", 0.8383, 0.669, 0.0016], ["Ga", 0.8371, 0.1702, 0.9981], ["N", 0.1676, 0.6659, 0.0146], ["N", 0.3327, 0.0019, 0.0156], ["N", 0.1723, 0.1659, 0.0127], ["N", 0.339, 0.5022, 0.0139], ["N", 0.4969, 0.8327, 0.016], ["N", 0.5046, 0.3461, 0.0155], ["N", 0.6757, 0.6783, 0.0152], ["N", 0.8382, 0.0076, 0.0144], ["N", 0.6686, 0.1697, 0.0137], ["N", 0.8415, 0.5018, 0.0148], ["N", 0.0033, 0.8343, 0.0154], ["N", 0.0063, 0.3335, 0.0129], ["Ga", 0.1671, 0.6666, 0.0567], ["Ga", 0.3321, 0.9996, 0.0576], ["Ga", 0.1667, 0.1665, 0.0561], ["Ga", 0.3338, 0.5003, 0.0565], ["Ga", 0.4988, 0.8319, 0.0578], ["Ga", 0.4976, 0.3352, 0.0583], ["Ga", 0.6674, 0.668, 0.0572], ["Ga", 0.8344, 0.0011, 0.0568], ["Ga", 0.6675, 0.1645, 0.0578], ["Ga", 0.838, 0.5033, 0.058], ["Ga", 0.001, 0.8343, 0.0573], ["Ga", 0.0014, 0.3336, 0.0559], ["N", 0.0, 0.5, 0.0711], ["N", 0.1667, 0.8333, 0.0711], ["N", 0.0, 0.0, 0.0711], ["N", 0.1667, 0.3333, 0.0711], ["N", 0.3333, 0.6667, 0.0711], ["N", 0.3333, 0.1667, 0.0711], ["N", 0.5, 0.5, 0.0711], ["N", 0.6667, 0.8333, 0.0711], ["N", 0.5, 0.0, 0.0711], ["N", 0.6667, 0.3333, 0.0711], ["N", 0.8333, 0.6667, 0.0711], ["N", 0.8333, 0.1667, 0.0711], ["Ga", 0.0, 0.5, 0.1141], ["Ga", 0.1667, 0.8333, 0.1141], ["Ga", 0.0, 0.0, 0.1141], ["Ga", 0.1667, 0.3333, 0.1141], ["Ga", 0.3333, 0.6667, 0.1141], ["Ga", 0.3333, 0.1667, 0.1141], ["Ga", 0.5, 0.5, 0.1141], ["Ga", 0.6667, 0.8333, 0.1141], ["Ga", 0.5, 0.0, 0.1141], ["Ga", 0.6667, 0.3333, 0.1141], ["Ga", 0.8333, 0.6667, 0.1141], ["Ga", 0.8333, 0.1667, 0.1141], ["N", 0.1667, 0.6667, 0.1282], ["N", 0.3333, 1.0, 0.1282], ["N", 0.1667, 0.1667, 0.1282], ["N", 0.3333, 0.5, 0.1282], ["N", 0.5, 0.8333, 0.1282], ["N", 0.5, 0.3333, 0.1282], ["N", 0.6667, 0.6667, 0.1282], ["N", 0.8333, 1.0, 0.1282], ["N", 0.6667, 0.1667, 0.1282], ["N", 0.8333, 0.5, 0.1282], ["N", 0.0, 0.8333, 0.1282], ["N", 1.0, 0.3333, 0.1282], ["Ga", 0.1667, 0.6667, 0.1712], ["Ga", 0.3333, 1.0, 0.1712], ["Ga", 0.1667, 0.1667, 0.1712], ["Ga", 0.3333, 0.5, 0.1712], ["Ga", 0.5, 0.8333, 0.1712], ["Ga", 0.5, 0.3333, 0.1712], ["Ga", 0.6667, 0.6667, 0.1712], ["Ga", 0.8333, 1.0, 0.1712], ["Ga", 0.6667, 0.1667, 0.1712], ["Ga", 0.8333, 0.5, 0.1712], ["Ga", 0.0, 0.8333, 0.1712], ["Ga", 1.0, 0.3333, 0.1712], ["N", 0.0, 0.5, 0.1852], ["N", 0.1667, 0.8333, 0.1852], ["N", 0.0, 0.0, 0.1852], ["N", 0.1667, 0.3333, 0.1852], ["N", 0.3333, 0.6667, 0.1852], ["N", 0.3333, 0.1667, 0.1852], ["N", 0.5, 0.5, 0.1852], ["N", 0.6667, 0.8333, 0.1852], ["N", 0.5, 0.0, 0.1852], ["N", 0.6667, 0.3333, 0.1852], ["N", 0.8333, 0.6667, 0.1852], ["N", 0.8333, 0.1667, 0.1852], ["Ga", 0.0, 0.5, 0.2282], ["Ga", 0.1667, 0.8333, 0.2282], ["Ga", 0.0, 0.0, 0.2282], ["Ga", 0.1667, 0.3333, 0.2282], ["Ga", 0.3333, 0.6667, 0.2282], ["Ga", 0.3333, 0.1667, 0.2282], ["Ga", 0.5, 0.5, 0.2282], ["Ga", 0.6667, 0.8333, 0.2282], ["Ga", 0.5, 0.0, 0.2282], ["Ga", 0.6667, 0.3333, 0.2282], ["Ga", 0.8333, 0.6667, 0.2282], ["Ga", 0.8333, 0.1667, 0.2282], ["N", 0.1667, 0.6667, 0.2423], ["N", 0.3333, 1.0, 0.2423], ["N", 0.1667, 0.1667, 0.2423], ["N", 0.3333, 0.5, 0.2423], ["N", 0.5, 0.8333, 0.2423], ["N", 0.5, 0.3333, 0.2423], ["N", 0.6667, 0.6667, 0.2423], ["N", 0.8333, 1.0, 0.2423], ["N", 0.6667, 0.1667, 0.2423], ["N", 0.8333, 0.5, 0.2423], ["N", 0.0, 0.8333, 0.2423], ["N", 1.0, 0.3333, 0.2423], ["H", 0.3333, 1.0, 0.2647], ["H", 0.1667, 0.1667, 0.2647], ["H", 0.3333, 0.5, 0.2647], ["H", 0.5, 0.8333, 0.2647], ["H", 0.6667, 0.6667, 0.2647], ["H", 0.6667, 0.1667, 0.2647], ["H", 0.8333, 0.5, 0.2647], ["H", 0.0, 0.8333, 0.2647], ["H", 1.0, 0.3333, 0.2647], ["O", 0.3648, 0.7015, 0.6567], ["Sm", 0.4689, 0.6272, 0.8713], ["O", 0.9936, 0.9932, 0.6532], ["Sm", 0.3395, 0.0344, 0.6864], ["O", 0.416, 0.4786, 0.7772], ["Sm", 0.6438, 0.5177, 0.6831], ["O", 0.2456, 0.1576, 0.9089], ["O", 0.7981, 0.9169, 0.8403], ["O", 0.8259, 0.1811, 0.9573], ["O", 0.7318, 0.3552, 0.8394], ["O", 0.1491, 0.0954, 0.7751], ["O", 0.2536, 0.4212, 0.7206], ["Sm", 0.2823, 0.0547, 0.8101], ["O", 0.9554, 0.7026, 0.8452], ["O", 0.1741, 0.8428, 0.6596], ["O", 0.4941, 0.0414, 0.9097], ["Sm", 0.2635, 0.5453, 0.807], ["Sm", 0.5616, 0.8921, 0.6748], ["O", 0.698, 0.9965, 0.7896], ["O", 0.9673, 0.3251, 0.6983], ["O", 0.4867, 0.002, 0.9631], ["Sm", 0.9524, 0.0556, 0.802], ["O", 0.632, 0.6061, 0.8424], ["O", 0.9414, 0.7125, 0.7392], ["O", 0.4475, 0.4692, 0.6581], ["Sm", 0.2307, 0.7614, 0.8603], ["O", 0.7368, 0.1268, 0.8638], ["O", 0.3483, 0.4525, 0.9007], ["Sm", 0.7623, 0.5294, 0.872], ["O", 0.8423, 0.7063, 0.9021], ["O", 0.0637, 0.3004, 0.8939], ["O", 0.1878, 0.1377, 0.7053], ["O", 0.6603, 0.3729, 0.6516], ["Sm", 0.6157, 0.7832, 0.808], ["Sm", 0.0161, 0.374, 0.7443], ["Sm", 0.7652, 0.2804, 0.6766], ["O", 0.4205, 0.1989, 0.9629], ["O", 0.65, 0.8648, 0.9629], ["Sm", 0.9722, 0.622, 0.8021], ["O", 0.7881, 0.2596, 0.7614], ["Ga", 0.8412, 0.8459, 0.6687], ["Sm", 0.478, 0.837, 0.9326], ["O", 0.4174, 0.727, 0.776], ["O", 0.9379, 0.4988, 0.8945], ["O", 0.0152, 0.4976, 0.9579], ["O", 0.0023, 0.5102, 0.6568], ["Sm", 0.1911, 0.5089, 0.6782], ["O", 0.1056, 0.5573, 0.7748], ["Sm", 0.6388, 0.2051, 0.9421], ["Sm", 0.7393, 0.1976, 0.8081], ["Sm", 0.286, 0.003, 0.9312], ["O", 0.8093, 0.8274, 0.7747], ["O", 0.8393, 0.6533, 0.9623], ["Sm", 0.7185, 0.0263, 0.7414], ["O", 0.621, 0.824, 0.8975], ["O", 0.8422, 0.9145, 0.7055], ["O", 0.4144, 0.7258, 0.8357], ["Ga", 0.7527, 0.9743, 0.875], ["O", 0.3084, 0.6874, 0.8978], ["O", 0.412, 0.2396, 0.8437], ["O", 0.1643, 0.8283, 0.9611], ["O", 0.8477, 0.685, 0.659], ["Sm", 0.9503, 0.358, 0.8624], ["O", 0.7897, 0.4589, 0.7075], ["O", 0.602, 0.3395, 0.9065], ["O", 0.1607, 0.8299, 0.7917], ["O", 0.6686, 0.7899, 0.6533], ["Sm", 0.4449, 0.6194, 0.7372], ["O", 0.324, 0.1664, 0.6525], ["Sm", 0.1858, 0.4979, 0.927], ["O", 0.6324, 0.6016, 0.7287], ["O", 0.9596, 0.1369, 0.7438], ["Sm", 0.2529, 0.7717, 0.7538], ["Sm", 0.9879, 0.8862, 0.8711], ["O", 0.1667, 0.3076, 0.657], ["Sm", 0.996, 0.6632, 0.9309], ["O", 0.329, 0.6575, 0.9601], ["Ga", 0.3209, 0.2951, 0.6769], ["Sm", 0.7643, 0.7819, 0.9386], ["Sm", 0.5383, 0.1609, 0.8679], ["Sm", 0.9945, 0.145, 0.6881], ["O", 0.1551, 0.6111, 0.7166], ["O", 0.3817, 0.9751, 0.8426], ["O", 0.1075, 0.0633, 0.837], ["Sm", 0.9982, 0.1532, 0.9346], ["O", 0.972, 0.9681, 0.96], ["O", 0.0979, 0.5547, 0.8358], ["O", 0.7352, 0.5114, 0.7804], ["O", 0.1964, 0.3304, 0.958], ["Sm", 0.0178, 0.6772, 0.6931], ["Ga", 0.7721, 0.6608, 0.7558], ["Sm", 0.6394, 0.3208, 0.7423], ["O", 0.6198, 0.1327, 0.7125], ["O", 0.3362, 0.4391, 0.8374], ["Sm", 0.4291, 0.365, 0.9326], ["O", 0.1984, 0.8955, 0.7216], ["O", 0.5139, 0.8381, 0.721], ["Sm", 0.2292, 0.2588, 0.8678], ["O", 0.8937, 0.9914, 0.9], ["O", 0.4602, 0.3066, 0.7073], ["O", 0.4565, 0.2244, 0.7772], ["O", 0.9589, 0.2564, 0.8139], ["Sm", 0.0296, 0.9456, 0.7385], ["O", 0.5013, 0.0333, 0.6545], ["Sm", 0.307, 0.2727, 0.7473], ["O", 0.5486, 0.5541, 0.9595], ["O", 0.7995, 0.107, 0.6563], ["O", 0.1441, 0.8464, 0.8966], ["Sm", 0.5224, 0.418, 0.8124]]}, "definitions": "The barrier for holes is the channel's valence edge less the insulator's, and that for electrons is the insulator's conduction edge less the channel's. By our own rule, the glass's valence edge passes over one filled level for every 20 anions, which in oxides usually puts it 0.2 to 0.7 eV under the highest, and with nitrogen can put it further. Its conduction edge passes over up to as many empty levels that are spread over fewer than ten atoms.", "run_times": ["r²SCAN and HSE06 on the channel's crystal in our DFT code (4 atoms): 11 s on 16 vCPUs (Intel Xeon).", "melt, quench and vibrations of the glass with PET-MAD, 6 runs (100 atoms): 1,388 to 3,920 s each on 4 vCPUs (AMD EPYC).", "r²SCAN relaxation of the glass in our DFT code, 6 runs (100 atoms): 283 to 720 s each on 16 vCPUs (Intel Xeon).", "levels of the glass in our DFT code, once with HSE06 and twice with dielectric-dependent PBE0, 6 runs (100 atoms): 407 to 651 s each on 16 vCPUs (Intel Xeon).", "melt and quench of the insulator on the channel with PET-MAD, 10 runs (277 atoms): 1,050 to 1,613 s each on 16 vCPUs (AMD EPYC).", "r²SCAN relaxation of the stack in our DFT code, 10 runs (367 atoms): 584 to 917 s each on 16 vCPUs (Intel Xeon)."]}